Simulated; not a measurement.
{"formula": "WTe2", "space_group": "P6_3/mmc", "property": "point defect", "of": {"defect": "Te vacancy"}, "method": {"name": "r²SCAN+rVV10 supercell at one k-point, searched from several starting structures in PBEsol, corrected for its size, and set against HSE06's band edges", "program": "VASP 6.6.1, with our DFT code for the band edges and the permittivity, and pydefect 0.10.1 for the correction", "known_error": "Seven anion vacancies' levels were 0.6 eV from measured ones on average; formation energies were 0.5 eV off for Schottky and Frenkel pairs, nearly all in halides, and a like calculation of neutral oxygen vacancies was 0.8 eV off."}, "notes": ["Charges from +2 to −2 were calculated, in a supercell of 54 atoms whose images lie 10.6 Å apart. There, at one mean-value k-point, away from Γ, VASP relaxed ten defect structures with PBEsol, and then, with r²SCAN+rVV10, the best at each charge that the defect held. A relaxation stops, often at its first step in the second functional, once it is predicted to gain under 4 meV more in the first or 8 meV in the second, and that gain is counted. One that runs out of steps may have up to 50 meV left. The size correction (after Kumagai and Oba) uses a static permittivity of 8.3 to 18.5 by axis.", "The remaining notes are on the crystal's structure and ground state.", "A real form can lie above another if it is made at high pressure or temperature. DFT can also misrank two forms, as r²SCAN puts rutile above anatase, and hcp Co above bcc.", "Without spin–orbit coupling, a narrow gap in r²SCAN+rVV10 of a compound of Sb, Te, Hg or Tl can be too wide as well as too narrow.", "With spin–orbit coupling a gap in r²SCAN+rVV10 is usually too narrow, so it needn't be nearer the real one than the gap without."], "caution": "The crystal's structure or ground state is in some doubt; see the notes after the results.", "values": {"host_band_gap_eV": 1.24, "stable_charges": [0, -1], "transition_levels": [{"charges": "0/-1", "above_valence_band_eV": 1.05, "below_conduction_band_eV": 0.19}], "formation_energy_with_fermi_level_at_valence_band_top_eV": {"0": 2.76, "-1": 3.81, "-2": 5.27}, "formation_energy_with_fermi_level_in_mid_gap_eV": 2.76, "growth_for_these_energies": {"favours_the_defect": "most", "chemical_potentials_from_elements_at_0_K_eV": {"Te": -0.13}, "in_equilibrium_with": ["elemental W"]}, "opposite_growth": {"chemical_potentials_from_elements_at_0_K_eV": {"Te": 0.0}, "in_equilibrium_with": ["elemental Te"], "adds_to_formation_energy_eV": 0.13}, "unpaired_electrons": {"0": 0, "-1": 1}, "capture_of_a_carrier": {"charge_before": -1, "captures": "hole", "zero_phonon_line_eV": 1.05, "relaxation_energy_eV": 0.17, "mean_phonon_energy_meV": 13, "huang_rhys_factor": 13.7, "classical_barrier_to_nonradiative_capture_eV": 1.09, "emission_peak_if_radiative_eV": 0.87, "emission_width_at_300_K_eV": 0.23}}, "structure": {"cell": {"a": 3.539, "c": 14.212}, "sites": [["W", "2c", "1/3", "2/3", 0.25], ["Te", "4f", "1/3", "2/3", 0.6234]], "relaxed_in": "r²SCAN+rVV10", "starting_structure": "a calculated one from the Materials Project"}, "ground_state": {"method": "r²SCAN+rVV10", "program": "our DFT code", "energy_above_hull_meV_per_atom": 30, "magnetic_order": "none"}, "notes_on_the_results": {"notes": ["Aligned by the mean electrostatic potential, HSE06's valence-band top lies 0.16 eV below r²SCAN+rVV10's, and its conduction-band bottom 0.11 eV above r²SCAN+rVV10's, whose gap is 0.97 eV with the supercell's settings. These values leave out spin–orbit coupling, which narrows the ground state's gap by 0.19 eV. Unless it is said below, a deep level stays put while those edges move, so its depth changes by that edge's shift.", "At a charge of 0, its 3 nearest W (at first 2.72 Å away) move about 0.15 Å inwards. At a charge of −1, with one unpaired electron and 56% of the atoms' spin on one W, its 3 nearest W (at first 2.72 Å away) move about 0.15 Å inwards.", "At a charge of −1 the defect can capture a hole from the valence-band top, which frees 1.05 eV. The atoms then move, by 3.9 amu^½ Å in mass-weighted distance, and give 0.17 eV to phonons, so the emission peaks at 0.87 eV. By the forces that set off that motion, the phonons' mean energy is 13 meV, and so the Huang–Rhys factor is 14. That makes the band 0.11 eV wide at half its height in the cold, and 0.23 eV at 300 K. The two states' parabolas cross 1.1 eV up, which is the classical barrier to capture without light. Any error in HSE06's gap passes into these energies. Stiff modes rule the phonons' mean energy, so the Huang–Rhys factor is a lower bound. In our tests in GaN, this method's emission peaks were 0.15 to 0.9 eV too low.", "The remaining notes are on the crystal's structure and ground state.", "The crystal lies 30 meV per atom above another structure of this formula, one from the Materials Project in space group Pmn2_1."]}, "run_times": {"this_property": ["Our DFT code, r²SCAN single point, 2 runs (6 atoms): 4 s (98 k-points) and 4 s (363 k-points) on 4 vCPUs (AMD EPYC 9R45).", "Our DFT code, r²SCAN single point with band energies, 4 runs (6 atoms): from 4 s (98 k-points, bands at 24 k-points) to 9 s (128 k-points, bands at 4 k-points) on 4 vCPUs, summing to 25 s.", "Our DFT code, HSE06 single point with band energies (6 atoms, 128 k-points, bands at 2 k-points): 77 s on 16 vCPUs (Intel Xeon).", "Our DFT code, r²SCAN DFPT Γ-point phonons, permittivity and Born charges with their ground state (6 atoms, 243 k-points, further k-points of its own for the field's response): 71 s on 4 vCPUs (AMD EPYC 9R45).", "pydefect, finite-size charge corrections, 11 runs: 2 to 3 s each on 4 vCPUs, summing to 29 s.", "Its runs, timed or not, include those on the perfect crystal, and any on an element, but not those behind its hull of competing phases."]}}